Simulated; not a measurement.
{"formula": "Ba2Ag3Ge", "space_group": "Pmm2", "property": "orbital make-up of the electronic states", "method": {"name": "r²SCAN, with Löwdin's projections of the states", "program": "our DFT code", "known_error": "In our tests on 61 crystals, our DFT code and VASP agreed within 0.05 eV on a centre and 1 point on a share nine times in ten, but another choice of orbitals often changes a share by 10 to 60% of itself, and typically moves a centre by 0.1 eV, or by 0.3 for an early metal's d and 0.7 for a metal's p."}, "notes": ["Our DFT code projects the states on free atoms' orbitals, made orthogonal by Löwdin's method, and our own script averages over energy, so counts and shares are approximate.", "A shell's centre is the mean energy of the middle 80% of its filled states, over all its element's atoms, and its marks are the means around their 10% and 90% points. Its count includes its share of the bonds, so a formally empty shell has one too.", "Energies are from the Fermi level, and states are counted down to −12 eV, or −17 for Ba 5p, Ge 4s and Ge 4p. A shell may have gaps between its marks, so its centre is a mean and needn't be a level. Weight in a distant band can pull a mark far out, and the centre too.", "Densities of states are of both spins, and are converged to about 5%, except beside narrow peaks and in dips. Those at the Fermi level are averaged over about 0.1 eV, so beside a steep edge they take in its tail.", "The rest of the states lies in shells that aren't named, such as most elements' outer s, or in no orbital, as between the atoms. Most metals' empty p shells aren't projected on, so their neighbours' counts and shares take in part of that weight.", "The empty d shell of Ba is projected on for the shares, and not for the counts.", "The d shell of Ba is wide enough to take in part of the neighbours' states, so its weight at the Fermi level can be too high.", "These states are calculated without spin–orbit coupling, which would split Ba 5p."], "structure": {"cell": {"a": 4.643, "b": 4.729, "c": 8.072}, "sites": [["Ba", "1a", 0, 0, 0], ["Ba", "1b", 0, 0.5, 0.4852], ["Ag", "1c", 0.5, 0, 0.3088], ["Ag", "1c", 0.5, 0, 0.6578], ["Ag", "1d", 0.5, 0.5, 0.8443], ["Ge", "1d", 0.5, 0.5, 0.1741]], "relaxed_in": "r²SCAN", "starting_structure": "a calculated one from the Alexandria database"}, "values": {"filled_shells": {"Ba 5p": {"electrons_per_atom": 6.0, "centre_eV": -13.95, "lower_mark_eV": -14.1, "upper_mark_eV": -13.8}, "Ag 4d": {"electrons_per_atom": 9.9, "centre_eV": -4.89, "lower_mark_eV": -5.5, "upper_mark_eV": -4.2}, "Ge 4s": {"electrons_per_atom": 1.7, "centre_eV": -8.0, "lower_mark_eV": -8.6, "upper_mark_eV": -3.3}, "Ge 4p": {"electrons_per_atom": 3.8, "centre_eV": -1.59, "lower_mark_eV": -4.8, "upper_mark_eV": -0.2}}, "states_at_the_fermi_level_per_eV_per_atom": 0.69, "mean_states_per_eV_per_atom_in_ranges_from_the_fermi_level": {"−1.5 to 0 eV": 0.47, "−0.3 to 0 eV": 0.66, "0 to 0.3 eV": 0.57, "0 to 1.5 eV": 0.64}, "shares_at_the_fermi_level_percent": {"Ge 4p": 35, "Ba 5d": 34, "Ag 4d": 4, "Ge 4s": 1, "the rest": 25}, "states_at_the_fermi_level_per_eV_per_atom_of_its_element": {"Ba 5d": 0.7, "Ag 4d": 0.06, "Ge 4s": 0.039, "Ge 4p": 1.47}}, "ground_state": {"method": "r²SCAN", "program": "our DFT code", "energy_above_hull_meV_per_atom": 55, "magnetic_order": "none"}, "repeats": [{"of": "the analysis of the shells", "report": ["Our own script projected VASP's r²SCAN states of our DFT code's structure on free atoms' orbitals, made orthogonal by Löwdin's method, so counts and shares are approximate.", "Filled states per atom, of the shells that this analysis covers, with their centre, and in brackets their mean energies around the 10% and the 90% mark: Ba 5p, 6.0 electrons at −13.95 eV (−14.10 to −13.81); Ag 4d, 9.9 electrons at −4.89 eV (−5.50 to −4.17); Ge 4s, 1.7 electrons at −7.98 eV (−8.65 to −3.19); Ge 4p, 3.8 electrons at −1.59 eV (−4.82 to −0.20).", "Energies are from the Fermi level, and states are counted down to −12 eV, or −17 for Ba 5p, Ge 4s and Ge 4p. A shell may have gaps between its marks, and a little weight in a distant band can pull either one far out."]}, {"of": "the analysis of the Fermi level", "report": ["Our own script projected VASP's r²SCAN states of our DFT code's structure on free atoms' orbitals, made orthogonal by Löwdin's method, so counts and shares are approximate.", "States at the Fermi level, per eV and per atom of each element: Ba 5d 0.708, Ag 4d 0.060, Ge 4s 0.041 and Ge 4p 1.485. So the states there are 34% Ba 5d, 4% Ag 4d, 1% Ge 4s, 36% Ge 4p and 25% in other orbitals. The d shell of Ba is wide enough to take in part of its neighbours' states, so its share can be too high.", "All the states, of both spins, per eV and atom: 0.697 at the Fermi level. Below it they average 0.664 over 0.3 eV and 0.470 over 1.5 eV, and above it 0.565 and 0.637.", "Within 1.5 eV of the Fermi level, and averaged over about 0.1 eV, that density is highest (0.92) at +1.40 eV. It is lowest (0.31) at −1.20 eV."]}], "notes_on_the_results": {"notes": ["Within 1.5 eV of the Fermi level the density of states, per eV and atom and averaged over about 0.1 eV, is highest (0.92) at +1.40 eV. Within 1.5 eV of the Fermi level it is lowest (0.31) at −1.20 eV."]}, "run_times": {"this_property": ["Our DFT code, r²SCAN single point with density of states, 2 runs (6 atoms, 320 k-points, 1,568-point k-mesh for the density of states): 37 to 39 s each on 16 vCPUs (AMD EPYC).", "Of these, the runs added for the analysis of the shells (methods run: r²SCAN) used 10 vCPU-minutes.", "Of these, the runs added for the analysis of the Fermi level (methods run: r²SCAN) used 9.9 vCPU-minutes.", "A calculation may also rest on runs that weren't added for it."]}}